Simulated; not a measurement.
{"formula": "Nb2SnC", "space_group": "P6_3/mmc", "property": "the elastic constants, and the bulk, shear and Young's moduli", "method": {"name": "small strains, starting from the crystal as relaxed in vdW-DF2", "program": "VASP 6.6.1", "run_in": "vdW-DF2", "as_run": ["VASP strained the relaxed crystal, in vdW-DF2."], "in_general": "The cell is strained slightly along each independent direction, its atoms are relaxed, and the elastic constants are read from the stresses, in the ground state's own method and magnetic order. The moduli are Hill's means for a dense polycrystal at 0 K. They say how a perfect crystal gives at first, and nothing of when it yields or breaks. Our DFT code, VASP or ABINIT gives the forces and stresses, and our own scripts fit the constants to them. Outside our DFT code they also relax the atoms, and they correct VASP's stress for its cutoff."}, "notes": ["VASP strained the relaxed crystal, in vdW-DF2."], "structure": {"cell": {"a": 3.368, "c": 14.021}, "sites": [["Nb", "4f", "1/3", "2/3", 0.5809], ["Sn", "2c", "1/3", "2/3", 0.25], ["C", "2a", 0, 0, 0]], "relaxed_in": "vdW-DF2", "starting_structure": "a calculated one from the Materials Project"}, "values": {"bulk_modulus_in_GPa": 121, "shear_modulus_in_GPa": 57, "Young's_modulus_in_GPa": 149}, "notes_on_the_results": {"notes": ["Elastic constants in GPa (atoms relaxed under strains of about 2%, x along a and y in the plane of a and b): C₁₁ = 178, C₁₂ = 60.2, C₁₃ = 109, C₃₃ = 198, C₄₄ = 75.2.", "A polycrystal, by Hill's mean: bulk modulus 121 GPa, shear modulus 57.4 GPa, Young's modulus 149 GPa, Poisson's ratio 0.29."]}, "run_times": {"this_calculation": ["The learned potential PET-OMat, finite-difference Hessian to precondition DFT's relaxation, 4 runs (8 atoms): 8 to 10 s each on 4 vCPUs (AMD EPYC), summing to 36 s.", "VASP, vdW-DF2 relaxation in a fixed cell for the elastic constants, 4 runs (8 atoms, 2,000 k-points): from 7.8 min (3 steps) to 79 min (4 steps) on 16 vCPUs (AMD EPYC), summing to 2.4 h.", "Together these used 39 vCPU-hours."]}}